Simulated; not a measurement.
{"formula": "Rb2Mn3Se4", "space_group": "Ibam", "property": "refractive index and optical absorption", "method": {"name": "r²SCAN+rVV10 by independent particles, moved to HSE06's gap, without excitons, local fields, phonons or spin–orbit coupling", "program": "dft", "known_error": "We have no test on magnets, and in our tests on 54 other crystals with direct gaps over 1.2 eV, it missed the refractive index measured below the gap by 3% on average."}, "notes": ["In a magnet one shift for all transitions is crude, and those within an ion's own shell, which colour many such crystals, are missing.", "The onsets share the error of HSE06's gap. In our tests on eight chalcogenides of divalent manganese, HSE06 missed the measured gap by 0.3 eV on average, and was about 1 eV too narrow in the one oxide.", "The remaining notes are on the crystal's structure and ground state.", "Without a U, the gap in r²SCAN+rVV10 of a compound with moments on an open d shell can be several times too narrow.", "r²SCAN+rVV10 can choose the wrong magnetic order, or give one to a crystal that really has none."], "values": {"refractive_index_at_long_wavelengths": 2.18, "electronic_permittivity": 4.74, "refractive_index_at_589_nm": 2.29, "refractive_index_at_589_nm_by_polarisation": {"along a": 2.31, "along b": 2.31, "along c": 2.24}, "birefringence_at_long_wavelengths": 0.063, "birefringence_at_589_nm": 0.078, "abbe_number": 14, "onset_of_direct_absorption_at_1_per_μm_eV": 3.42, "onset_above_band_gap_eV": 0.13, "onset_of_direct_absorption_at_10_per_μm_eV": 3.81, "direct_absorption_at_589_nm_per_μm": 0, "efficiency_of_an_ideal_solar_cell_0.5_μm_thick_by_direct_absorption_percent": 1.6}, "structure": {"cell": {"a": 5.946, "b": 11.679, "c": 14.033}, "sites": [["Rb", "8j", 0.2346, 0.3782, 0], ["Mn", "4a", 0, 0, 0.25], ["Mn", "8g", 0, 0.2601, 0.25], ["Se", "16k", 0.2309, 0.1308, 0.1451]], "relaxed_in": "r²SCAN+rVV10", "starting_structure": "a calculated one from the Materials Project"}, "ground_state": {"method": "r²SCAN+rVV10", "program": "dft", "energy_above_hull_meV_per_atom": 0, "magnetic_order": "antiferromagnetic"}, "notes_on_the_results": {"notes": ["Every transition is moved up by 1.08 eV, which makes the least direct gap 3.34 eV, as in HSE06. The band gap in HSE06 is 3.28 eV, and without phonons nothing is absorbed between the two.", "The transition across r²SCAN+rVV10's least direct gap, at Γ, is weak: its Kane energy 2|p|²/m is 0.13 eV, as a mean over polarisations (0.38 along a, 0.00 along b and 0.00 along c). The first transition at that point whose mean Kane energy is 1 eV or more lies 0.47 eV higher.", "Some polarisation reaches 1 per μm at 3.36 eV, and at 3.48 eV all of them do, a spread of 0.11 eV. By axis, it is first reached at 3.36 eV along a, 3.44 eV along b and 3.48 eV along c.", "Up to 10 eV, the mean ε₂, smoothed, has peaks of 5.0 at 5.1 eV, 5.7 at 7.8 eV and 5.6 at 9.0 eV."]}, "run_times": {"this_property": ["HSE06 single point with band energies (18 atoms, 24 k-points, bands at 4 k-points, spin-polarised): 3.5 min on 16 vCPUs (AMD EPYC).", "r²SCAN+rVV10 single point with independent-particle optics, 2 runs (18 atoms, 80 k-points, spin-polarised): 87 s (1 k-point for the optics, 63 empty bands) and 47 min (118 empty bands) on 16 vCPUs (AMD EPYC).", "Together these used 14 vCPU-hours."]}}